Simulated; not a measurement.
{"formula": "Mg2CdO3", "space_group": "Cc", "property": "effective masses", "method": {"name": "r²SCAN without spin–orbit coupling or phonons, as the bare bands' conductivity masses, averaged over each edge's carriers at 300 K", "program": "The DFT code and BoltzTraP2 26.3.1", "known_error": "We have no test on bands as narrow as its holes', whose masses depend strongly on the functional, and whose real carriers often hop as small polarons, while in our tests the electrons' masses of 12 semiconductors were 8% off HSE06's."}, "notes": ["A carrier's mass is the harmonic mean over directions.", "The distance to the next band is the least at one k-point, among the states within 0.1 eV of the edge.", "Coordinates of k are in the reciprocal axes of the conventional cell.", "The remaining notes are on the crystal's structure and ground state.", "The gap of an oxide of Zn, Cd, In or tetravalent Sn in r²SCAN is often half the real one."], "caution": "The crystal's structure or ground state is in some doubt; see the notes after the results.", "values": {"electron_mass_mₑ": 0.33, "electron_masses_by_direction_mₑ": {"at 2° from the normal to the bc plane": 0.32, "across that direction": 0.33}, "electron_density_of_states_mass_mₑ": 0.32, "effective_density_of_conduction_states_at_300_K_per_cm3": 4.5e+18, "conduction_bottom_at": "Γ", "distance_to_the_next_conduction_band_eV": 3.98, "hole_mass_mₑ": 4.9, "hole_masses_by_direction_mₑ": {"at 10° from the normal to the ab plane": 2.3, "at 10° from a": 8.0, "along b": 24}, "hole_density_of_states_mass_mₑ": 7.5, "effective_density_of_valence_states_at_300_K_per_cm3": 5.2e+20, "valence_top_at": "zone-boundary point k = (0, 1, 0)", "distance_to_the_next_valence_band_eV": 0.09}, "structure": {"cell": {"a": 5.773, "b": 10.069, "c": 5.73, "beta": 108.78}, "sites": [["Mg", "4a", 0, 0.0827, 0], ["Mg", "4a", 0.0006, 0.2448, 0.4994], ["Cd", "4a", 0.0028, 0.4135, 0.0071], ["O", "4a", 0.3568, 0.0992, 0.1043], ["O", "4a", 0.362, 0.2666, 0.6335], ["O", "4a", 0.4041, 0.4187, 0.1359]], "relaxed_in": "r²SCAN", "starting_structure": "a calculated one from the Alexandria database"}, "ground_state": {"method": "r²SCAN", "program": "dft", "energy_above_hull_meV_per_atom": 126, "magnetic_order": "none"}, "notes_on_the_results": {"notes": ["The remaining notes are on the crystal's structure and ground state.", "Another structure of this formula, one from OQMD in space group P-3m1, lies 72 meV per atom below the crystal."]}, "run_times": {"this_property": ["r²SCAN single point with band energies, 2 runs (12 atoms, 4×4×4 k-mesh): 12 s (bands at 1 k-point) and 24 s (bands at 100 k-points) on 4 vCPUs (AMD EPYC).", "r²SCAN single point with band energies, 4 runs (12 atoms, 4×4×4 k-mesh): from 10 s (bands at 124 k-points) to 23 s (bands at 299 k-points) on 16 vCPUs (AMD EPYC), summing to 60 s.", "BoltzTraP2, band interpolation and Boltzmann transport (12 atoms, 6 bands, 487 irreducible k-points): 8 s on 4 vCPUs (Intel Xeon).", "Together these used 19 vCPU-minutes."]}}